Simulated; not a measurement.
{"formula": "Ca6AgAu", "space_group": "I4/mmm", "property": "electric field gradients and quadrupole couplings", "method": {"name": "r²SCAN", "program": "dft", "known_error": "In our tests on 74 crystals, 83 quadrupole couplings of various elements lay typically 10% from the measured ones, and within 25% four times in five, though small ones can be far off."}, "notes": ["Spin–orbit coupling is left out, which can move the gradients at and beside Au. In our tests it moved some heavy elements' by next to nothing, and Bi's in Bi₂Se₃ by over half."], "caution": "Some of these results are doubtful; see the notes after them.", "values": {"sites": null}, "structure": {"cell": {"a": 5.263, "c": 19.113}, "sites": [["Ca", "4e", 0, 0, 0.2494], ["Ca", "8g", 0, 0.5, 0.0913], ["Ag", "2a", 0, 0, 0], ["Au", "2b", 0, 0, 0.5]], "relaxed_in": "r²SCAN", "starting_structure": "a calculated one from the Alexandria database"}, "ground_state": {"method": "r²SCAN", "program": "dft", "energy_above_hull_meV_per_atom": 55, "magnetic_order": "none"}, "notes_on_the_results": {"notes": ["The gradients are for atoms at rest. Vzz is the tensor's principal value of largest size, in 10²¹ V/m², and η its asymmetry. C_Q is the size of eQVzz/h, for ¹⁹⁷Au, which has spin 3/2 and Q = +547 mb (Stone, IAEA, INDC(NDS)-0833, 2021). A site's number counts its element's sites in the structure's order. None is given as a value, since a gradient at Au didn't settle.", "The gradient at Au didn't settle, since its Vzz of about +0.05 changes by 0.18 on a coarser mesh of k-points.", "Vzz at other sites: Ca1 −0.52, Ca2 −0.31, Ag −0.75.", "At another element's site that isn't called unsure, a coarser mesh of k-points may change the gradient by up to a quarter, or by 0.04 × 10²¹ V/m² where it is small."]}, "run_times": {"this_property": ["r²SCAN single point with electric field gradients (8 atoms, 1,728 k-points, 800 eV cutoff): 40 s on 16 vCPUs (AMD EPYC).", "r²SCAN single point with electric field gradients (8 atoms, 800 k-points, 800 eV cutoff): 85 s on 4 vCPUs (AMD EPYC).", "Together these used 16 vCPU-minutes."]}}